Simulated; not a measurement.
{"formula": "YMn3B2", "space_group": "P6/mmm", "property": "optical response and colour of a metal", "method": {"name": "r²SCAN", "program": "dft", "known_error": "In our tests on 21 metals, its reflectance near 633 nm missed the measured one by 4 percentage points in the median, but by 19 to 28 in copper, TiN and AuAl₂, and in an earlier test by 38 in VN."}, "notes": ["The spectrum is that of independent particles, without local fields or spin–orbit coupling. The free electrons' damping isn't calculated, but taken as 0.1 eV. The transitions between bands are smeared by 0.1 eV, and their lifetimes, which would smooth peaks and dips, are left out.", "A reflectance is a flat surface's at normal incidence, and the colour is that of its mirror reflection in daylight. They and ε are means over polarisations. The film is free-standing and has that mean ε, and the sunlight is AM1.5G. The sphere is far smaller than the wavelength, and a value for a range is a mean over photon energy. The dip is the lowest clear local minimum from 390 to 750 nm, and its place is only rough.", "These are the figures of the magnetic order that is given, and can change much with that order. The plasma energy and colour can be far off if the moments are false.", "The lowest plasmon is taken as the first energy at which ε₁ rises through zero with an ε₂ under 2, or under 5 if that zero is sharp. The strongest peak of energy loss can lie far higher. Over 8 eV ε₁ often grazes zero, so the plasmon can be many eV wide, and another zero could have counted. Its energy hasn't been tested against measurement.", "The remaining notes are on the crystal's structure and ground state.", "r²SCAN can give a metal moments that are too large, or that the real one lacks, and can choose the wrong order."], "values": {"unscreened_plasma_energy_of_free_electrons_eV": 3.69, "least_unscreened_plasma_energy_over_polarisations_eV": 2.65, "polarisation_of_plasmon_and_onset": "along c", "lowest_plasmon_eV": 13.75, "interband_onset_eV": null, "reflectance_percent": {"450 nm": 48, "550 nm": 48, "633 nm": 51, "650 nm": 52}, "permittivity_at_633_nm": {"ε1": 2.2, "ε2": 19}, "dip_in_reflectance": {"wavelength_nm": 390, "reflectance_percent": 39}, "interband_ε2": {"0.5 eV": 48, "0.75 eV": 33, "1 eV": 27, "1.25 eV": 18, "1.5 eV": 18, "2 eV": 18, "3 eV": 11, "5 eV": 8.7}, "colour_CIELAB": {"L*": 75, "a*": 0, "b*": 1, "C*": 1}, "sunlight_absorbed_by_an_opaque_piece_percent": 47, "daylight_through_a_10_nm_film_percent": 26, "width_of_hyperbolic_range_eV": 0.0, "absorption_of_a_small_sphere_in_water_um2_per_um3": {"400 to 700 nm": 16, "700 to 1350 nm": 6.0}, "mean_interband_ε2_from_800_to_2500_nm": 28}, "structure": {"cell": {"a": 5.229, "c": 3.113}, "sites": [["Y", "1a", 0, 0, 0], ["Mn", "3g", 0.5, 0, 0.5], ["B", "2c", "1/3", "2/3", 0]], "relaxed_in": "r²SCAN", "starting_structure": "a calculated one from the Alexandria database"}, "ground_state": {"method": "r²SCAN", "program": "dft", "energy_above_hull_meV_per_atom": 59, "magnetic_order": "ferromagnetic"}, "notes_on_the_results": {"notes": ["The free electrons' plasma energy is 3.69 eV (2.7 across c and 5.2 along c). The plasmon is given for light polarised along c, where the crystal conducts best. That polarisation's ε₁ first rises through zero at 1.44 eV, but with an ε₂ of 16 that is too damped to count as a plasmon. The lowest zero that is sharp, or has little loss, is the plasmon at 13.75 eV.", "For light polarised along c, the ε₂ of the transitions between bands is already over 1 at 0.3 eV, the lowest energy that is looked at, so no onset is given. A clear window, in which it stays under 1 just above the plasmon, is looked for only where the plasmon lies under 5 eV.", "At 633 nm, by axis, ε is 3.4 + 21i across c and −0.13 + 14i along c. Depending on the polarisation, it reflects 52% across c and 48% along c, a contrast of 4 points.", "The absorption of a small sphere of it in water has no strong, clear peak between 0.5 and 5 eV, but rises to 51 μm² per μm³ by 5 eV. The sphere's plasmon needs ε₁ near −3.5 and a small ε₂.", "From 5.42 eV to 7.66 eV, ε₁ is negative for one polarisation and positive for another, and that is the widest of several such stretches. But to count as hyperbolic it has to be larger in size than ε₂ in both, and no such range is 0.05 eV wide. Within that stretch it comes nearest at 5.87 eV, where ε is 1.2 + 6.8i across c and −1.8 + 10i along c."]}, "run_times": {"this_property": ["r²SCAN single point with independent-particle optics (6 atoms, 1,600 k-points, 82 bands, k·p interpolation between the k-points, spin-polarised): 96 s on 4 vCPUs (AMD EPYC)."]}}